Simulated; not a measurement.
{"formula": "PtSiSb", "space_group": "Pbca", "property": "point defect", "of": {"defect": "Sb vacancy"}, "method": {"name": "r²SCAN supercell at one k-point, searched from several starting structures in PBEsol, corrected for its size, and set against HSE06's band edges", "program": "VASP 6.6.1, with our DFT code for the band edges and the permittivity, and pydefect 0.10.1 for the correction", "known_error": "This sort of defect wasn't checked systematically, but donors' levels deeper than 0.1 eV were 0.4 eV from measured ones on average, and anion vacancies' 0.6 eV; formation energies were 0.5 eV off for Schottky and Frenkel pairs, nearly all in halides, and a like calculation of neutral oxygen vacancies was 0.8 eV off."}, "notes": ["Charges from +3 to −3 were calculated, in a supercell of 96 atoms whose images lie 12.8 Å apart. There, at one mean-value k-point, away from Γ, VASP relaxed 19 defect structures with PBEsol, and then, with r²SCAN, the best at each charge that the defect held. A relaxation stops, often at its first step in the second functional, once it is predicted to gain under 4 meV more in the first or 8 meV in the second, and that gain is counted. One that runs out of steps may have up to 50 meV left. The size correction (after Kumagai and Oba) uses a static permittivity of 27 to 30 by axis, from our DFT code's perturbation theory with r²SCAN. That functional gives this crystal a direct gap of only 0.39 eV, so the permittivity is a rough one, from a coarse k-mesh that avoids the points of high symmetry."], "caution": "Some of these results are doubtful; see the notes after them.", "structure": {"cell": {"a": 6.358, "b": 6.375, "c": 11.552}, "sites": [["Pt", "8c", 0.0114, 0.1188, 0.1064], ["Si", "8c", 0.1449, 0.7344, 0.5739], ["Sb", "8c", 0.1161, 0.0066, 0.3271]], "relaxed_in": "r²SCAN", "starting_structure": "a measured one from the Crystallography Open Database"}, "values": {"host_band_gap_eV": 0.38, "stable_charges": [1, 0], "transition_levels": [{"charges": "+1/0", "above_valence_band_eV": 0.23, "below_conduction_band_eV": 0.16}], "formation_energy_with_fermi_level_at_valence_band_top_eV": {"+1": 2.59, "0": 2.82, "-2": 3.73, "-3": 4.46}, "formation_energy_with_fermi_level_in_mid_gap_eV": 2.78, "growth_for_these_energies": {"favours_the_defect": "most", "chemical_potentials_from_elements_at_0_K_eV": {"Sb": -0.18}, "in_equilibrium_with": ["solid PtSi from the Materials Project"]}, "opposite_growth": {"chemical_potentials_from_elements_at_0_K_eV": {"Sb": -0.04}, "in_equilibrium_with": ["elemental Si", "solid PtSb₂ from the Materials Project"], "adds_to_formation_energy_eV": 0.14}, "unpaired_electrons": {"+1": 0, "0": 1}, "capture_of_a_carrier": {"charge_before": 0, "captures": "hole", "zero_phonon_line_eV": 0.23, "relaxation_energy_eV": 0.04, "mean_phonon_energy_meV": null, "huang_rhys_factor": null, "classical_barrier_to_nonradiative_capture_eV": null, "emission_peak_if_radiative_eV": 0.18, "emission_width_at_300_K_eV": 0.11}}, "ground_state": {"method": "r²SCAN", "program": "our DFT code", "energy_above_hull_meV_per_atom": 0, "magnetic_order": "none"}, "notes_on_the_results": {"notes": ["Aligned by the mean electrostatic potential, HSE06's valence-band top lies 0.17 eV below r²SCAN's, and its conduction-band bottom level with r²SCAN's, whose gap is 0.21 eV with the supercell's settings. These values leave out spin–orbit coupling, which widens the ground state's gap by 0.02 eV. Unless it is said below, a deep level stays put while those edges move, so its depth changes by that edge's shift.", "No negative state was found to be stable in the gap (though the crossing (0/−2) lies only 0.07 eV inside the conduction band).", "At a charge of +1, its nearest Si (at first 2.61 Å away) moves about 0.35 Å outwards, and its 3 nearest Pt (at first 2.72 Å away) move about 0.1 Å outwards. At a charge of 0, with one unpaired electron, its nearest Si (at first 2.61 Å away) moves about 0.35 Å outwards, and its 3 nearest Pt (at first 2.72 Å away) move about 0.1 Å outwards.", "At a charge of 0 the defect can capture a hole from the valence-band top, which frees 0.23 eV. The atoms then move, by 0.8 amu^½ Å in mass-weighted distance, and give 0.04 eV to phonons, so the emission peaks at 0.18 eV. They relax too little within the cell for the phonons' energy to be told from noise, but by a classical estimate the band is 0.11 eV wide at half its height at 300 K. As it came, that energy is 30 meV, for a Huang–Rhys factor of 1.5, which is only for information. The two states' parabolas cross 0.19 eV up, which is the classical barrier to capture without light. Any error in HSE06's gap passes into these energies. With so little relaxation the barrier can't be told from noise either. In our tests in GaN, this method's emission peaks were 0.15 to 0.9 eV too low.", "These further numbers aren't settled. A state at a charge of −1 isn't counted, since a carrier is too loosely held for this method to be trusted on its energy. If it is counted, then by r²SCAN's own states, at +1, 0, −1, −2 and −3, (0/−1) lies 0.03 eV below the conduction-band bottom. A carrier in a wide orbital is counted from its band edge there, and moves with it from r²SCAN to HSE06. The energy of so spread an electron depends on the cell. At its one k-point, the perfect crystal's lowest empty level lies 0.21 eV above the conduction-band bottom.", "At a charge of −2 and −3, where it isn't stable, the last carriers may be the band's own, which only so small a cell holds near the defect.", "The remaining notes are on the crystal's structure and ground state.", "The ground state's band edges weren't searched for again with spin–orbit coupling, so its gap with that may be too wide.", "Without spin–orbit coupling, a narrow gap in r²SCAN of a compound of Sb, Te, Hg or Tl can be too wide as well as too narrow."]}, "run_times": {"this_property": ["Our DFT code, r²SCAN single point (24 atoms, 18 k-points): 10 s on 4 vCPUs (AMD EPYC).", "Our DFT code, HSE06 single point with band energies, 3 runs (24 atoms, 54 k-points): from 5.7 min (bands at 14 k-points) to 9.5 min (bands at 15 k-points) on 32 vCPUs (AMD EPYC), summing to 22 min.", "Our DFT code, r²SCAN single point with band energies (24 atoms, 75 k-points, bands at 4 k-points): 38 s on 4 vCPUs (AMD EPYC).", "Our DFT code, r²SCAN DFPT permittivity and Born charges with their ground state (24 atoms, 18 k-points): 25 min on 4 vCPUs (AMD EPYC).", "Our DFT code, r²SCAN DFPT Γ-point phonons with their ground state (24 atoms, 18 k-points): 31 min on 16 vCPUs (AMD EPYC).", "pydefect, finite-size charge corrections, 24 runs: 2 to 3 s each on 4 vCPUs, summing to 51 s.", "Its runs, timed or not, include those on the perfect crystal, and any on an element, but not those behind its hull of competing phases."]}}